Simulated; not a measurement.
{"formula": "Ti3TaNb", "space_group": "C2/m", "property": "Bader charges", "method": {"name": "r²SCAN, with Bader's analysis of the density", "program": "our DFT code", "known_error": "In our tests on over 100 crystals, our DFT code's and VASP's mean charges of an element differed by 0.01 e in the median, and by about 0.3 e at most, in perchlorates, where our DFT code's match a calculation with all the electrons."}, "notes": ["Sites are numbered by element in the order of the structure's list, and are given only where an element's atoms differ by 0.05 e or more.", "A Bader charge is not an oxidation state: in a salt it's usually smaller, and in an alloy it also counts how the atoms share the space.", "Our own script averages the atoms' charges, and gives any maximum of the density on a bond between two like atoms of a non-metal or metalloid to those atoms.", "Electrons between the atoms, as in an electride, count as an atom's unless the density has a maximum there.", "The values leave out spin–orbit coupling."], "caution": "The crystal's structure or ground state is in some doubt; see the notes after the results.", "values": {"mean_charges_e": {"Ti": 0.59, "Ta": -0.86, "Nb": -0.9}, "charges_of_unlike_sites_e": {"Ti1": 0.53, "Ti2": 0.73, "Ti3": 0.5}, "mean_basin_volumes_Å3": {"Ti": 14.1, "Ta": 22.9, "Nb": 22.8}}, "structure": {"cell": {"a": 16.877, "b": 3.357, "c": 6.441, "beta": 105.06}, "sites": [["Ti", "4i", 0.007, 0, 0.2287], ["Ti", "4i", 0.2063, 0, 0.8347], ["Ti", "4i", 0.4075, 0, 0.4419], ["Ta", "4i", 0.1945, 0, 0.359], ["Nb", "4i", 0.3947, 0, 0.9658]], "relaxed_in": "r²SCAN", "starting_structure": "a calculated one from the Alexandria database"}, "ground_state": {"method": "r²SCAN", "program": "our DFT code", "energy_above_hull_meV_per_atom": 70, "magnetic_order": "antiferromagnetic", "kind_of_order_is_decided_in_this_method": false}, "notes_on_the_results": {"notes": ["The remaining notes are on the crystal's structure and ground state.", "The magnetic order is undecided, since the lowest states are too close to rank with confidence. Only some starts reach its moments, and DFT often gives such a metal moments that the real one lacks, so this one's may not be real."]}, "run_times": {"this_property": ["Our DFT code, r²SCAN single point with Bader charges (20 atoms, 288 k-points, spin-polarised): 3.6 min on 16 vCPUs (AMD EPYC)."]}}